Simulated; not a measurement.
{"formula": "Ni6RhIr", "space_group": "P-6m2", "property": "magnetic moments under pressure", "method": {"name": "r²SCAN, from cells of slightly less and more volume with the shape and atoms relaxed, at 0 K", "program": "dft", "known_error": "In our tests of r²SCAN on three strongly magnetic metals, the net moment's fall with pressure was within 12% of the measured one in two of them, but three times too small in YFe₂, and in 29 crystals whose d ln m/d ln V was 1 or more, another meta-GGA found no magnetic order in half, and typically differed by a factor of two in the rest."}, "notes": ["The values leave out spin–orbit coupling.", "The remaining notes are on the crystal's structure and ground state.", "The magnetic orders were compared without spin–orbit coupling, which is strong on Rh and Ir, and can change which is lowest.", "r²SCAN can give a metal moments that are too large, or that the real one lacks, and can choose the wrong order."], "structure": {"cell": {"a": 5.084, "c": 4.133}, "sites": [["Ni", "3j", 0.5022, 0.4978, 0], ["Ni", "3k", 0.8303, 0.1697, 0.5], ["Rh", "1a", 0, 0, 0], ["Ir", "1d", "1/3", "2/3", 0.5]], "relaxed_in": "r²SCAN", "starting_structure": "a calculated one from the Alexandria database"}, "values": {"log_moment_slope_with_log_volume": 0.68, "hydrostatic_bulk_modulus_GPa": 236}, "ground_state": {"method": "r²SCAN", "program": "dft", "energy_above_hull_meV_per_atom": 35, "magnetic_order": "ferromagnetic"}, "notes_on_the_results": {"notes": ["With 2% less and more volume (steps of 0.02 in ln V), and the shape and atoms relaxed, in the same magnetic order, the pressure changes by +4.97 and −4.48 GPa, which is a bulk modulus of 236 GPa. Each 1% of volume changes a by 0.33% and c by 0.35%.", "The integral of the spin density's size, which is 1.01 μB per atom, changes by −1.30% when squeezed and by +1.44% when stretched, so d ln m/d ln V is 0.68. The net moment changes by −0.070 and +0.082 μB per formula unit."]}, "run_times": {"this_property": ["r²SCAN relaxation in a fixed cell, 7 runs (8 atoms, 1,200 k-points, spin-polarised): from 18 s to 44 s (both of those: 3 steps) on 16 vCPUs, summing to 3.8 min."]}}